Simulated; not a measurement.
{"formula": "ZnTe", "space_group": "F-43m", "property": "the bulk modulus, at the volume where the RPA's energy is least", "method": {"name": "the RPA on the bulk modulus, starting from the crystal as relaxed in r²SCAN+rVV10", "program": "VASP 6.6.1; our DFT code", "by_quantity": ["bulk modulus: RPA"], "in_general": "Exact exchange plus correlation in the random-phase approximation (RPA), on r²SCAN's orbitals, at five volumes, without vibrations. The ground state's own method gives the curve's shape. Against measurements listed by Goldzak et al. (2022) and Levämäki et al. (2014), it missed on average by 2% for seven simple insulators, 4% for ten nonmagnetic transition metals and 7% for five soft metals. r²SCAN missed by 3, 8 and 6%. VASP gives the exchange and correlation energies, or our DFT code for a soft metal, and in a check the other repeats them. Our own scripts choose the cells, combine and extrapolate the runs, and fit the curve.", "caveats": ["The error is judged from the energies' scatter and their changes with the settings, and from the error of the volume, on which a modulus depends steeply. It leaves out the RPA's own error."]}, "notes": ["VASP calculated the energy by the RPA, with exact exchange, on r²SCAN's orbitals, at 23.03, 25.45, 28.13, 31.09 and 34.36 Å³ per atom.", "The error is judged from the energies' scatter and their changes with the settings, and from the error of the volume, on which a modulus depends steeply. It leaves out the RPA's own error. The calculations went as far as 125 k-points."], "structure": {"cell": {"a": 6.082}, "sites": [["Zn", "4a", 0, 0, 0], ["Te", "4c", 0.25, 0.25, 0.25]], "relaxed_in": "r²SCAN+rVV10", "starting_structure": "a measured one from the Crystallography Open Database"}, "values": {"bulk_modulus_by_the_RPA_in_GPa": 54}, "notes_on_the_results": {"notes": ["Bulk modulus by the RPA: 54 ± 4 GPa, at zero pressure and without vibrations. That is at 28.50 Å³ per atom, where its energy is least.", "From the same cells r²SCAN+rVV10 gives 52 GPa, at its own 28.13 Å³ per atom, and 49 at the RPA's volume. The two methods' own moduli differ by no more than the error, so this doesn't settle which is the larger.", "At those volumes the RPA's energy lies 258, 63, 0, 30 and 139 meV per atom above the lowest of them, and r²SCAN+rVV10's figures are 216, 49, 0, 43 and 156.", "r²SCAN+rVV10's curve is scaled and tilted to fit the RPA's energies, which scatter about it by 1.8 meV per atom. The symmetry is kept, so nothing here tests whether the crystal is stable."], "on_the_method": {"uncertainty_of_the_calculation": {"bulk modulus": "3.6 GPa"}}}, "run_times": {"this_calculation": ["Our DFT code, r²SCAN+rVV10 relaxation in a fixed cell, 5 runs (2 atoms, 9×9×9 k-mesh, 1 step): 4 to 13 s each on 4 vCPUs, summing to 39 s."]}}